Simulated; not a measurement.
{"formula": "Eu2SiO3Cl2", "space_group": "I4/m", "property": "dielectric response", "method": {"name": "r²SCAN finite displacements for the vibrations and the Born charges, by forces and Berry phases, and HSE06 perturbation theory for the electronic permittivity, at 0 K, in its magnetic order", "program": "dft", "known_error": "In our tests of this method on magnetic insulators in which HSE06 gave a value, most of them with a U, the electronic permittivity was typically 5% from the measured one (12 crystals, whose mean errors reached 10%), and the static one typically 7% (15, many measured at room temperature, whose mean errors reached 21%)."}, "notes": ["Perturbation theory here doesn't take r²SCAN with spin, so the electronic permittivity is HSE06's, on the same structure. In our tests HSE06's electronic permittivity was 5% below the measured one in MnO, but 20 and 51% above it in two compounds of Eu.", "The indices and the reflectance, at normal incidence, hold well below the gap and above the vibrations, and the polarisability is by Clausius and Mossotti's relation. A single permittivity is a mean over directions, and the single index and the reflectance follow from the mean electronic permittivity. The principal indices are listed lowest first, and the birefringence is their spread.", "Tensors have x along a and y in the plane of a and b, and a Born tensor is that of the atom at its site's listed position, with a row for each direction of the field. An element's sites are numbered in the structure's order.", "The listed frequencies are harmonic, at Γ and transverse, with each degenerate set given once. Stability away from Γ wasn't calculated.", "The remaining notes are on the crystal's structure and ground state.", "r²SCAN can make the volume of a compound of divalent Eu 5% too small.", "r²SCAN puts europium's filled 4f states too high, so the real gap may be much wider than r²SCAN's.", "r²SCAN can choose the wrong magnetic order, or give one to a crystal that really has none."], "caution": "Some of these results are doubtful; see the notes after them.", "structure": {"cell": {"a": 11.147, "c": 9.49}, "sites": [["Eu", "16i", 0.082, 0.2503, 0.2274], ["Si", "8h", 0.3171, 0.4042, 0], ["O", "8h", 0.3357, 0.5512, 0], ["O", "16i", 0.1282, 0.7542, 0.353], ["Cl", "4d", 0, 0.5, 0.25], ["Cl", "4e", 0, 0, 0.204], ["Cl", "8h", 0.1012, 0.7491, 0]], "relaxed_in": "r²SCAN", "starting_structure": "a measured one from the Crystallography Open Database"}, "values": {"static_permittivity": 9.28, "electronic_permittivity": 3.15, "ionic_permittivity": 6.13, "refractive_index": 1.78, "principal_refractive_indices": [1.748, 1.789, 1.789], "birefringence": 0.041, "reflectance_below_the_gap": 0.078, "electronic_polarisability_Å3_per_formula_unit": 14.7, "static_permittivity_tensor": [[8.81, 0, 0], [0, 8.81, 0], [0, 0, 10.2]], "electronic_permittivity_tensor": [[3.2, 0, 0], [0, 3.2, 0], [0, 0, 3.06]], "born_charges_e": [{"site": "Eu", "mean": 2.58, "tensor": [[2.81, 0.14, -0.05], [0.14, 2.6, -0.12], [-0.02, -0.17, 2.32]]}, {"site": "Si", "mean": 3.35, "tensor": [[2.98, 0, 0], [0.1, 3.42, 0], [0, 0, 3.66]]}, {"site": "O1", "mean": -2.03, "tensor": [[-1.33, -0.43, 0], [-0.5, -2.94, 0], [0, 0, -1.83]]}, {"site": "O2", "mean": -2.01, "tensor": [[-1.92, 0.21, 0.13], [0.18, -1.92, -0.33], [0.12, -0.26, -2.19]]}, {"site": "Cl1", "mean": -1.24, "tensor": [[-1.54, 0, 0], [0, -1.54, 0], [0, 0, -0.63]]}, {"site": "Cl2", "mean": -1.21, "tensor": [[-1.45, 0.01, 0], [-0.01, -1.45, 0], [0, 0, -0.73]]}, {"site": "Cl3", "mean": -1.24, "tensor": [[-1.33, -0.05, 0], [-0.01, -0.97, 0], [0, 0, -1.42]]}], "infrared_active_frequencies_cm-1": [60, 79, 81, 93, 95, 106, 107, 146, 155, 175, 181, 197, 206, 241, 303, 324, 360, 453, 522, 621, 906, 1007, 1044], "permittivity_that_each_adds": [0.36, 0.03, 0.16, 1.05, 0.09, 0.92, 0.01, 0.98, 0.43, 0.86, 0.25, 0.07, 0.11, 0.01, 0.08, 0.0, 0.01, 0.32, 0.07, 0.07, 0.08, 0.11, 0.07], "other_optical_frequencies_cm-1": [45, 45, 58, 67, 71, 80, 81, 89, 90, 97, 99, 101, 112, 118, 119, 131, 145, 150, 151, 155, 167, 174, 186, 192, 198, 207, 224, 228, 233, 341, 353, 359, 407, 408, 428, 429, 450, 480, 538, 717, 882, 952, 987, 1012, 1022, 1052], "highest_polar_longitudinal_frequency_cm-1": 1064}, "ground_state": {"method": "r²SCAN", "program": "dft", "energy_above_hull_meV_per_atom": 0, "magnetic_order": "ferromagnetic"}, "notes_on_the_results": {"notes": ["Of the 6.13 that the ions add to the mean permittivity, 1.05 comes from the vibration at 93 cm⁻¹ (kinetic energy 82% Cl and 18% Eu), 0.98 from that at 146 cm⁻¹ (81% Cl and 15% Eu) and 0.92 from that at 106 cm⁻¹ (82% Cl and 14% Eu). The lowest vibration that adds 0.1 or more is at 60 cm⁻¹ (89% Cl), and adds 0.36. The polar vibrations' mean frequency, weighted by what each adds and taken over inverse squares, is 116 cm⁻¹.", "The lowest optical vibration's kinetic energy is 90% Eu, and the highest one's 89% O and 11% Si.", "Where the gap without exact exchange is narrow or closed, as it is here, HSE06's electronic permittivity can be far off.", "The structure's symmetry forbids piezoelectricity.", "For comparison, the crystal was relaxed again and calculated wholly in PBEsol, with a U of 8.8 eV on Eu. Its volume there is 0.6% smaller. Its gap on the k-mesh is then 4.00 eV. That gives a mean electronic permittivity of 3.38 and a static one of 9.92, with the lowest vibration at 44 cm⁻¹. That relaxation, and any run in PBEsol with phonons or Berry phases, count in this record's times, but not in its values."]}, "run_times": {"this_property": ["r²SCAN finite-difference Γ-point phonons with their ground state (32 atoms, 45 k-points, spin-polarised): 33 min on 16 vCPUs (Intel Xeon).", "r²SCAN single point with Berry-phase polarisation, 30 runs (32 atoms, 4×4×4 k-mesh, spin-polarised): 47 s to 4.5 min each on 16 vCPUs, summing to 64 min.", "HSE06 single point (32 atoms, 3×3×3 k-mesh, spin-polarised): 2.5 min on 16 vCPUs (Intel Xeon).", "HSE06 DFPT permittivity and Born charges with their ground state (32 atoms, 3×3×3 k-mesh, further k-points of its own for the field's response, spin-polarised): 39 min on 32 vCPUs (Intel Xeon).", "PBEsol+U single point (32 atoms, 3×3×3 k-mesh, spin-polarised): 17 s on 4 vCPUs (AMD EPYC).", "PBEsol+U single point (32 atoms, 4×4×4 k-mesh, spin-polarised): 12 s on 16 vCPUs (AMD EPYC).", "PBEsol+U relaxation (32 atoms, 3×3×3 k-mesh, spin-polarised, 5 steps): 11 s on 16 vCPUs (AMD EPYC).", "PBEsol+U single point with band energies, 2 runs (32 atoms, 4×4×4 k-mesh, spin-polarised): 15 s (bands at 3 k-points) and 21 s (bands at 27 k-points) on 16 vCPUs (AMD EPYC).", "PBEsol+U DFPT Γ-point phonons, permittivity and Born charges with their ground state (32 atoms, 3×3×3 k-mesh, further k-points of its own for the field's response, spin-polarised): 9.0 min on 16 vCPUs (Intel Xeon).", "Together these used 50 vCPU-hours."]}}